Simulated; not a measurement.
{"formula": "Ba2PaWO6", "space_group": "Fm-3m", "property": "a calculation that gave no result", "of": {"calculation": "magnetocrystalline anisotropy", "settings": {"functional": "r2SCAN", "self-consistent": true}}, "method": {"name": "magnetocrystalline anisotropy, for the crystal as relaxed in r²SCAN+U (U = 3 eV on W)", "program": "dft"}, "notes": ["The remaining notes are on the crystal's structure and ground state.", "Few compounds of Pa have been made, so a missing competing phase is likelier than usual.", "The gap in r²SCAN+U may be too narrow, but a U on Mo or W can also open a gap in a crystal that is really a metal.", "The magnetic orders were compared without spin–orbit coupling, which is strong on W, and can change which is lowest.", "r²SCAN+U can choose the wrong magnetic order, or give one to a crystal that really has none."], "caution": "The crystal's structure or ground state is in some doubt; see the notes after the results.", "structure": {"cell": {"a": 8.565}, "sites": [["Ba", "8c", 0.25, 0.25, 0.25], ["Pa", "4a", 0, 0, 0], ["W", "4b", 0.5, 0.5, 0.5], ["O", "24e", 0.2532, 0, 0]], "relaxed_in": "r²SCAN+U (U = 3 eV on W)", "starting_structure": "a calculated one from the Alexandria database"}, "ground_state": {"method": "r²SCAN+U", "program": "dft", "energy_above_hull_meV_per_atom": 78, "magnetic_order": "antiferromagnetic"}, "notes_on_the_results": {"notes": ["The anisotropy is not settled, since in a self-consistent run with spin–orbit coupling a moment reverses, so that the order is no longer the ground state's. The finest k-mesh has 64 points, with a smearing of 0.05 eV.", "The remaining notes are on the crystal's structure and ground state.", "The lowest calculated mixture of competing phases rests on the fitted energy of W, with which that metal's compounds are usually off by 0.1 eV for each of its atoms, and seldom by over 0.3. Alloys and other metal-rich compounds of W are left out in r²SCAN+U, and one of them might lower the mixture."]}, "run_times": {"this_calculation": ["r²SCAN single point with force-theorem magnetic anisotropy, stopped by an error (20 atoms, 32 k-points, spin-polarised): 24 s on 16 vCPUs (Intel Xeon).", "r²SCAN single point, 2 runs (20 atoms, spin-polarised): 29 s (32 k-points) and 73 s (64 k-points) on 4 vCPUs (Intel Xeon).", "pymatgen, Ewald sums of magnetic dipoles: 1 s on 4 vCPUs (Intel Xeon).", "r²SCAN+SOC single point (20 atoms, 64 k-points): 1.8 min on 16 vCPUs (Intel Xeon).", "Together these used 41 vCPU-minutes."]}}